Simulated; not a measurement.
{"formula": "Ba3V4O13", "space_group": "C2/c", "property": "relaxed structure and ground state", "method": {"name": "revPBE+D3", "program": "dft", "in_general": "The crystal is relaxed with density functional theory in a plane-wave PAW code, using revPBE+D3, with spin. That is revPBE, a GGA functional, with the D3(BJ) correction for dispersion forces. DFT starts from a learned potential's guess (PET-MAD or PET-OMat) where that lies near the starting structure, and from the starting structure too where the guess goes far. A few collinear magnetic orders are tried wherever a moment survives, and the relaxation keeps the starting symmetry unless such an order lowers it. All this is at 0 K, for perfectly ordered crystals, without zero-point energy, spin–orbit coupling or a Hubbard U."}, "structure": {"cell": {"a": 15.947, "b": 8.907, "c": 10.281, "beta": 111}, "sites": [["Ba", "4e", 0, 0.0947, 0.25], ["Ba", "8f", 0.2029, 0.1731, 0.69], ["V", "8f", 0.0895, 0.1955, -0.0024], ["V", "8f", 0.11, 0.474, 0.3647], ["O", "4e", 0, 0.4159, 0.25], ["O", "8f", 0.021, 0.1584, 0.5467], ["O", "8f", 0.1069, 0.3975, -0.0066], ["O", "8f", 0.1305, 0.1003, 0.8901], ["O", "8f", 0.1431, 0.1397, 0.1651], ["O", "8f", 0.1629, 0.3169, 0.4371], ["O", "8f", 0.1665, 0.4523, 0.7725]], "relaxed_in": "revPBE+D3", "starting_structure": "a measured one from the Crystallography Open Database", "before_relaxation": {"space_group": "C2/c", "cell": {"a": 16.1, "b": 8.947, "c": 10.173, "beta": 114.39}, "sites": [["Ba", "4e", 0, 0.1186, 0.25], ["Ba", "8f", 0.2056, 0.1639, 0.6982], ["V", "8f", 0.092, 0.1864, 0.0027], ["V", "8f", 0.1147, 0.4885, 0.3688], ["O", "4e", 0, 0.437, 0.25], ["O", "8f", 0.0202, 0.1669, 0.5463], ["O", "8f", 0.1273, 0.3801, 0.0062], ["O", "8f", 0.1277, 0.0811, 0.9004], ["O", "8f", 0.1455, 0.1336, 0.1771], ["O", "8f", 0.1645, 0.3283, 0.4408], ["O", "8f", 0.1674, 0.4442, 0.7731]]}}, "values": {"volume_Å3_per_atom": 17.04, "density_g_per_cm3": 4.01, "formation_energy_eV_per_atom": -2.624, "band_gap_eV": 3.0, "least_direct_gap_eV": 3.05, "magnetic_order": "none"}, "measured": ["Measured at an unlisted temperature: a = 16.100 Å, b = 8.947 Å, c = 10.173 Å and β = 114.39° (Gatehouse et al., Journal of Solid State Chemistry 71, 390, 1987; COD 1529972). The relaxed volume is 2.1% larger. In the measured cell, the relaxed fractional coordinates put the farthest atom 0.34 Å from its measured place."], "notes_on_the_results": {"notes": ["Relaxed Ba₃V₄O₁₃: space group C2/c, 40 atoms in the primitive cell, 17.04 Å³ per atom, 4.01 g/cm³", "Neighbours: Ba1 has 11 O at 2.70 to 3.28 Å. Ba2 has 8 O at 2.75 to 2.93 Å [1 more O at 3.62 Å]. V1 and V2 have 4 O at 1.66 to 1.82 Å [VO₄ tetrahedron, angles 106 to 113°]. O1 has 2 V at 1.80 Å (147° apart) and 1 Ba at 2.86 Å. O2 and O5 have 1 V at 1.69 to 1.70 Å and 3 Ba at 2.75 to 3.17 Å. O3 has 2 V at 1.76 and 1.82 Å (135° apart). O4 and O7 have 1 V at 1.66 to 1.70 Å and 2 Ba at 2.70 to 2.79 Å. O6 has 1 V at 1.67 Å and 3 Ba (1 at 2.76, 1 at 2.88 and 1 at 3.28 Å). The shortest V–V distance is 3.31 Å and Ba–V 3.48 Å.", "DFT ends in this structure both from the starting structure and from a learned potential's guess.", "Formation energy: −2.624 eV per atom, from bcc Ba (space group Im-3m), bcc V (space group Im-3m) and O₂ molecules.", "Magnetism: no moments survive from a start with parallel spins.", "Band gap (revPBE+D3): 3.00 eV, indirect, from the zone-boundary point k = (0, 0, 0.5) to the zone-boundary point k = (1, 0, 0). The least direct gap is 3.05 eV, at the zone-boundary point k = (0.5, 0.5, −0.5). Here k is in the reciprocal axes of the conventional cell."]}, "run_times": {"this_calculation": ["The learned potential PET-OMat, first guess at the structure, which DFT may not use (40 atoms): 14 s on 4 vCPUs (AMD EPYC).", "revPBE+D3 single point, 3 runs (40 atoms): from 9 s (16 k-points, spin-polarised) to 10 s (60 k-points) on 16 vCPUs (AMD EPYC), summing to 29 s.", "revPBE+D3 relaxation, 2 runs (40 atoms): 9 s (12 k-points, 7 steps) and 33 s (18 k-points, 8 steps) on 16 vCPUs (AMD EPYC).", "revPBE+D3 single point with band energies, 3 runs (40 atoms, 18 k-points): from 13 s (bands at 25 k-points) to 21 s (bands at 46 k-points) on 16 vCPUs, summing to 50 s.", "s-dftd3, D3 dispersion energies at several volumes (40 atoms): 1 s on 4 vCPUs (AMD EPYC).", "Together these used 33 vCPU-minutes."]}}